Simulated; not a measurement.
{"formula": "Sr2SnS4", "space_group": "Ama2", "property": "point defect", "of": {"defect": "Sb on Sn's site"}, "method": {"name": "DD-RSH-CAM supercell at one k-point, with the atoms held where r²SCAN+rVV10 left them after a search in PBEsol, and corrected for its size", "program": "VASP 6.6.1, with our DFT code for the band gap and the permittivities, and pydefect 0.10.1 for the correction", "known_error": "Seventeen donors' levels were 0.19 eV from measured ones on average, but the six deeper than 0.1 eV were 0.4 off and the worst 1.7."}, "notes": ["Charges from +1 to −1 were calculated, in a supercell of 56 atoms whose images lie 12.3 Å apart. There, at one mean-value k-point, away from Γ, VASP relaxed twelve defect structures with PBEsol, and then, with r²SCAN+rVV10, the best at each charge that the defect held. A relaxation stops, often at its first step in the second functional, once it is predicted to gain under 4 meV more in the first or 8 meV in the second, and that gain is counted. One that runs out of steps may have up to 50 meV left. The size correction (after Kumagai and Oba) uses a static permittivity of 10.5 to 11.2 by axis.", "Only the nearest neighbours are listed, so longer bonds may be left out.", "The remaining notes are on the crystal's structure and ground state.", "The gap in r²SCAN+rVV10 is typically 20 to 30% too narrow, by our tests."], "values": {"host_band_gap_eV": 4.31, "stable_charges": [1, -1], "transition_levels": [{"charges": "+1/-1", "above_valence_band_eV": 2.79, "below_conduction_band_eV": 1.52}]}, "structure": {"cell": {"a": 9.981, "b": 10.312, "c": 7.269}, "sites": [["Sr", "4a", 0, 0, 0], ["Sr", "4b", 0.25, 0.1912, 0.4607], ["Sn", "4b", 0.25, 0.2773, 0.9725], ["S", "4b", 0.25, 0.0701, 0.8145], ["S", "4b", 0.25, 0.4396, 0.7378], ["S", "8c", 0.0546, 0.2742, 0.1646]], "relaxed_in": "r²SCAN+rVV10", "starting_structure": "a measured one from the Crystallography Open Database"}, "ground_state": {"method": "r²SCAN+rVV10", "program": "our DFT code", "energy_above_hull_meV_per_atom": 20, "magnetic_order": "none"}, "notes_on_the_results": {"notes": ["VASP then ran DD-RSH-CAM on three of the defect's structures and on the perfect cell, with the atoms held. Those are the states that were stable in r²SCAN or might become so, and the hybrid hasn't tested any other charge. The valence-band top is the perfect cell's highest level, moved by r²SCAN's step from its k-point to the true top, and the gap of 4.3 eV is DD-RSH-CAM's by our DFT code. These values leave out spin–orbit coupling, which narrows the ground state's gap by 0.02 eV. DD-RSH-CAM's share of exact exchange falls from 100% at short range to 21% at long range, which is the inverse of the crystal's electronic permittivity, and is half way between at 0.4 Å.", "As the Fermi level rises through the gap, the defect's charge goes from +1 to −1. (+1/−1) lies 2.79 eV above the valence-band top and 1.52 eV below the conduction-band bottom. It takes more than one electron at once (negative U), and there the charge 0 lies 0.17 eV higher.", "Counting from the valence-band top, the study from r²SCAN+rVV10's energies, in HSE06's gap of 3.6 eV, has (+1/−1) at 2.15 eV. That puts (+1/−1) 1.45 eV below HSE06's conduction-band bottom.", "At a charge of +1, it has 4 S at 2.35 to 2.37 Å, where Sn had 4 S at 2.39 to 2.43 Å. At a charge of −1, it has 3 S at 2.45 Å, where Sn had 4 S at 2.39 to 2.43 Å (of which 1 S is now 3.31 Å away), and one S atom has moved 1.0 Å away from the defect's site."]}, "run_times": {"this_property": ["Our DFT code, r²SCAN DFPT permittivity and Born charges with their ground state (14 atoms, 32 k-points, further k-points of its own for the field's response): 15 s on 16 vCPUs (AMD EPYC).", "Our DFT code, RPA@r²SCAN dielectric matrix at one q-point with its ground state (14 atoms, 3 k-points, 1,560 empty bands, 150 eV screening cutoff): 67 s on 16 vCPUs (AMD EPYC).", "Our DFT code, DD-RSH-CAM single point (14 atoms, 18 k-points): 62 s on 16 vCPUs (AMD EPYC).", "Our DFT code, DD-RSH-CAM's screened stand-in single point with band energies (14 atoms, 18 k-points, bands at 2 k-points): 53 s on 16 vCPUs (AMD EPYC).", "Our DFT code, r²SCAN single point, 2 runs (14 atoms): 14 s (32 k-points) and 26 s (108 k-points) on 4 vCPUs (AMD EPYC).", "Our DFT code, r²SCAN single point with band energies (14 atoms, 32 k-points, bands at 55 k-points): 16 s on 16 vCPUs (AMD EPYC).", "Our DFT code, r²SCAN single point with band energies (14 atoms, 32 k-points, bands at 15 k-points): 21 s on 4 vCPUs (AMD EPYC).", "Our DFT code, HSE06 single point with band energies (14 atoms, 18 k-points, bands at 2 k-points): 54 s on 16 vCPUs (AMD EPYC).", "Our DFT code, r²SCAN single point with band energies (14 atoms, 63 k-points, bands at 4 k-points): 15 s on 4 vCPUs (AMD EPYC).", "Our DFT code, r²SCAN DFPT Γ-point phonons, permittivity and Born charges with their ground state (14 atoms, 32 k-points, further k-points of its own for the field's response): 35 s on 16 vCPUs (AMD EPYC).", "pydefect, finite-size charge corrections, 13 runs: 2 to 3 s each on 4 vCPUs, summing to 27 s.", "Its runs, timed or not, include those on the perfect crystal, and the semilocal search for the defect's structures."]}}